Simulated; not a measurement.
{"formula": "FeRuRh2", "space_group": "I4/mmm", "property": "optical response and colour of a metal", "method": {"name": "r²SCAN", "program": "dft", "known_error": "In our tests on 21 metals, its reflectance near 633 nm missed the measured one by 4 percentage points in the median, but by 19 to 28 in copper, TiN and AuAl₂, and in an earlier test by 38 in VN."}, "notes": ["The spectrum is that of independent particles, without local fields or spin–orbit coupling. The free electrons' damping isn't calculated, but taken as 0.1 eV. The transitions between bands are smeared by 0.1 eV, and their lifetimes, which would smooth peaks and dips, are left out.", "A reflectance is a flat surface's at normal incidence, and the colour is that of its mirror reflection in daylight. They and ε are means over polarisations. The film is free-standing and has that mean ε, and the sunlight is AM1.5G. The sphere is far smaller than the wavelength, and a value for a range is a mean over photon energy.", "These are the figures of the magnetic order that is given, and can change much with that order. The plasma energy and colour can be far off if the moments are false. Its magnetic order, with its orbitals, has less symmetry than the structure, and so adds to any difference between polarisations. Domains, or warmth, would average that part out.", "The lowest plasmon is taken as the first energy at which ε₁ rises through zero with an ε₂ under 2, or under 5 if that zero is sharp. The strongest peak of energy loss can lie far higher. Over 8 eV ε₁ often grazes zero, so the plasmon can be many eV wide, and another zero could have counted. Its energy hasn't been tested against measurement.", "The remaining notes are on the crystal's structure and ground state.", "r²SCAN puts the magnetic metals Cr, Fe and Co too low in energy beside many of their compounds, so one that has been made can seem unstable, most of all where that element is among its competing phases.", "r²SCAN can give a metal moments that are too large, or that the real one lacks, and can choose the wrong order."], "caution": "The crystal's structure or ground state is in some doubt; see the notes after the results.", "structure": {"cell": {"a": 3.751, "c": 7.601}, "sites": [["Fe", "2a", 0, 0, 0], ["Ru", "2b", 0, 0, 0.5], ["Rh", "4d", 0, 0.5, 0.25]], "relaxed_in": "r²SCAN", "starting_structure": "a calculated one from the Alexandria database"}, "values": {"unscreened_plasma_energy_of_free_electrons_eV": 3.98, "least_unscreened_plasma_energy_over_polarisations_eV": 3.58, "polarisation_of_plasmon_and_onset": "across c", "lowest_plasmon_eV": 9.25, "interband_onset_eV": null, "reflectance_percent": {"450 nm": 73, "550 nm": 76, "633 nm": 77, "650 nm": 77}, "permittivity_at_633_nm": {"ε1": -28, "ε2": 51}, "interband_ε2": {"0.5 eV": 139, "0.75 eV": 102, "1 eV": 90, "1.25 eV": 82, "1.5 eV": 72, "2 eV": 48, "3 eV": 20, "5 eV": 5.6}, "plasmonic_quality_−ε1/ε2_at_633_nm": 0.55, "colour_CIELAB": {"L*": 90, "a*": 0, "b*": 2, "C*": 2}, "sunlight_absorbed_by_an_opaque_piece_percent": 25, "daylight_through_a_10_nm_film_percent": 8, "width_of_hyperbolic_range_eV": 0.0, "absorption_of_a_small_sphere_in_water_um2_per_um3": {"400 to 700 nm": 6.8, "700 to 1350 nm": 1.8}, "mean_interband_ε2_from_800_to_2500_nm": 93}, "ground_state": {"method": "r²SCAN", "program": "dft", "energy_above_hull_meV_per_atom": 105, "magnetic_order": "antiferromagnetic"}, "notes_on_the_results": {"notes": ["The free electrons' plasma energy is 3.98 eV (4.2 across c and 3.6 along c). The plasmon is given for light polarised across c, where the crystal conducts best. With the transitions between bands, the lowest plasmon lies at 9.25 eV, where that polarisation's ε₁ rises through zero and ε₂, with the free electrons' part, is 1.6.", "For light polarised across c, the ε₂ of the transitions between bands is already over 1 at 0.3 eV, the lowest energy that is looked at, so no onset is given. A clear window, in which it stays under 1 just above the plasmon, is looked for only where the plasmon lies under 5 eV.", "At 633 nm, depending on the polarisation, it reflects 78% across c and 75% along c, a contrast of 3 points.", "The absorption of a small sphere of it in water has no strong, clear peak between 0.5 and 5 eV, but rises to 69 μm² per μm³ by 5 eV. The sphere's plasmon needs ε₁ near −3.5 and a small ε₂.", "From 0.52 eV to 1.62 eV, ε₁ is negative for one polarisation and positive for another. But to count as hyperbolic it has to be larger in size than ε₂ in both, and no such range is 0.05 eV wide. Within that stretch it comes nearest at 1.24 eV, where ε is −16 + 87i across c and 15 + 76i along c.", "The remaining notes are on the crystal's structure and ground state.", "A non-collinear magnetic order, of which none was calculated, is likely to be lower.", "In its magnetic order, a distortion strains the crystal by up to 0.4% and shifts atoms by up to 0.01 Å, which is averaged out in the structure that is given."]}, "run_times": {"this_property": ["r²SCAN single point with independent-particle optics (8 atoms, 882 k-points, 142 bands, k·p interpolation between the k-points, spin-polarised): 91 s on 16 vCPUs (AMD EPYC)."]}}